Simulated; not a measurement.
{"formula": "NaAc(CO3)2", "space_group": "Pmc2_1", "property": "band gap", "method": {"name": "HSE06, without phonons or spin–orbit coupling, but for the values that name the coupling", "program": "dft"}, "notes": ["The change that spin–orbit coupling makes to the gap is from HSE06 made self-consistent with it.", "Coordinates of k are in the reciprocal axes of the conventional cell."], "structure": {"cell": {"a": 5.26, "b": 6.571, "c": 7.381}, "sites": [["Na", "2a", 0, 0.0255, 0], ["Ac", "2b", 0.5, 0.3647, 0.2998], ["C", "2a", 0, 0.4662, 0.972], ["C", "2b", 0.5, 0.0891, 0.7174], ["O", "2a", 0, 0.3591, 0.3932], ["O", "2b", 0.5, 0.2667, 0.6422], ["O", "4c", 0.213, 0.3783, 0.0069], ["O", "4c", 0.2901, 0.0027, 0.2527]], "relaxed_in": "r²SCAN", "starting_structure": "a guess, made by putting other elements into another crystal's structure, and relaxing or resizing it with learned potentials"}, "values": {"band_gap_eV": 6.71, "gap_type": "indirect", "valence_top_at": "zone-boundary point k = (0, 0.5, 0)", "conduction_bottom_at": "Γ", "least_direct_gap_eV": 6.77, "least_direct_gap_at": "Γ", "band_gap_with_spin_orbit_eV": 6.71, "least_direct_gap_with_spin_orbit_eV": 6.77}, "ground_state": {"method": "r²SCAN", "program": "dft", "energy_above_hull_meV_per_atom": 0, "band_gap_eV": 5.47, "band_gap_with_spin_orbit_eV": 5.47, "magnetic_order": "none"}, "notes_on_the_results": {"on_the_method": {"known_error": "In our tests on 19 crystals other than halides to which it gave over 6 eV, HSE06 missed the measured gap, mostly an edge of absorption, by 0.65 eV on average, and was usually too narrow."}}, "run_times": {"this_property": ["HSE06 single point with band energies (20 atoms, 24 k-points, bands at 4 k-points): 44 s on 16 vCPUs (Intel Xeon).", "HSE06 single point (20 atoms, 16 k-points): 22 s on 16 vCPUs (Intel Xeon).", "HSE06+SOC single point (20 atoms, 16 k-points): 4.6 min on 32 vCPUs (Intel Xeon).", "Together these used 2.8 vCPU-hours."]}}